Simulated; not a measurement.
{"formula": "CuMnAu2O6", "space_group": "C2/c", "property": "effective masses", "method": {"name": "r²SCAN+U without spin–orbit coupling or phonons, as the bare bands' conductivity masses, averaged over each edge's carriers at 300 K", "program": "The DFT code and BoltzTraP2 26.3.1"}, "notes": ["A carrier's mass is the harmonic mean over directions.", "The distance to the next band is the least at one k-point, among the states within 0.1 eV of the edge.", "Spin–orbit coupling on its heavy atoms can change the masses markedly.", "The moments are held in their order, which a real crystal may have lost at 300 K. Another order, even of nearly the same energy, can halve or double a heavy mass.", "These masses can depend strongly on the U, and with the same U two codes differed by a quarter in one of our tests. Real carriers in such a crystal may hop as small polarons, which are left out.", "The remaining notes are on the crystal's structure and ground state.", "r²SCAN binds monovalent Cu in oxides too weakly against divalent Cu and the metal, by about 0.1 eV for each Cu atom in our test against measurement. So it makes Cu₂O unstable against CuO and Cu, though the real one is stable.", "r²SCAN+U can choose the wrong magnetic order, or give one to a crystal that really has none."], "caution": "Some of these results are doubtful; see the notes after them.", "structure": {"cell": {"a": 9.849, "b": 9.485, "c": 4.936, "beta": 89.65}, "sites": [["Cu", "4e", 0, 0.0911, 0.25], ["Mn", "4e", 0, 0.5932, 0.25], ["Au", "8f", 0.2484, 0.1534, 0.762], ["O", "8f", 0.1077, 0.2496, 1.0025], ["O", "8f", 0.1093, 0.054, 0.5565], ["O", "8f", 0.1106, 0.4438, 0.4508]], "relaxed_in": "r²SCAN+U (U = 1.7 eV on Mn)", "starting_structure": "a calculated one from the Alexandria database"}, "values": {"electron_mass_mₑ": 1.7, "electron_masses_by_direction_mₑ": {"at 3° from c": 0.87, "at 3° from the normal to the bc plane": 3.0, "along b": 3.7}, "electron_density_of_states_mass_mₑ": 2.9, "effective_density_of_conduction_states_at_300_K_per_cm3": 1.2e+20, "distance_to_the_next_conduction_band_of_its_spin_eV": 0.06, "hole_mass_mₑ": 5.2, "hole_masses_by_direction_mₑ": {"along b": 4.5, "at 13° from [101]": 4.5, "at 24° from [10−1]": 7.5}, "hole_density_of_states_mass_mₑ": 5.5, "effective_density_of_valence_states_at_300_K_per_cm3": 3.2e+20, "distance_to_the_next_valence_band_of_its_spin_eV": 0.0}, "ground_state": {"method": "r²SCAN+U", "program": "dft", "energy_above_hull_meV_per_atom": 126, "magnetic_order": "antiferromagnetic"}, "notes_on_the_results": {"notes": ["The gap of these bands, 0.16 eV, is well under HSE06's, 1.02, but HSE06 can overstate the gaps of such compounds, so either may be the nearer.", "The real crystal may be a metal, without these band edges.", "The magnetic cell is twice as large as the crystal's primitive cell. That folds the bands, so the next band can be the same one, brought from another wavevector.", "The remaining notes are on the crystal's structure and ground state.", "Against the structure on which the magnetic orders were first compared, the lowest one's relaxation shifts atoms by up to 0.06 Å.", "The ground state's band edges weren't searched for again with spin–orbit coupling, so its gap with that may be too wide.", "The crystal has moments on Cu, which has no U, and in our tests on such compounds so narrow a gap in r²SCAN+U was typically a seventh of HSE06's."], "on_the_method": {"known_error": "We have no test on magnets or on bands as narrow as its holes', whose masses depend strongly on the functional and the U, and whose real carriers often hop as small polarons."}}, "run_times": {"this_property": ["r²SCAN+U single point with band energies, 10 runs (40 atoms, 192 k-points, spin-polarised): from 80 s (bands at 38 k-points) to 2.8 min (bands at 131 k-points) on 16 vCPUs (AMD EPYC), summing to 23 min.", "BoltzTraP2, band interpolation and Boltzmann transport (40 atoms, 18 bands, 520 irreducible k-points): 7 s on 4 vCPUs (AMD EPYC).", "Together these used 6.0 vCPU-hours."]}}